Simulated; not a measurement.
{"formula": "YFe6Al6", "space_group": "Immm", "property": "electric field gradients and quadrupole couplings", "method": {"name": "r²SCAN", "program": "dft", "known_error": "In our tests on 74 crystals, none a known magnet or with a U, 83 quadrupole couplings lay typically 10% from the measured ones, but small ones can be far off, and in four salts with nearly degenerate d orbitals Fe's Mössbauer splittings were mostly 1.6 to 3 times too large."}, "notes": ["The gradients are for atoms at rest. Vzz is the tensor's principal value of largest size. A coupling is the size of eQVzz/h, for the isotope's tabulated quadrupole moment Q (Stone, IAEA, INDC(NDS)-0833, 2021). A site's number counts its element's sites in the structure's order.", "The gradients are those of the magnetic state, whose order, uneven filling of the orbitals or slight distortion can give a site a gradient or an asymmetry that the structure's symmetry forbids. Where it makes a site's atoms differ, the largest is given. An NQR line leaves out the hyperfine field of that order, which would split it.", "The remaining notes are on the crystal's structure and ground state.", "r²SCAN can give a metal moments that are too large, or that the real one lacks, and can choose the wrong order."], "caution": "Some of these results are doubtful; see the notes after them.", "structure": {"cell": {"a": 4.968, "b": 8.604, "c": 8.631}, "sites": [["Y", "2a", 0, 0, 0], ["Fe", "4h", 0, 0.2606, 0.5], ["Fe", "8k", 0.25, 0.25, 0.25], ["Al", "4g", 0, 0.338, 0], ["Al", "4i", 0, 0, 0.3472], ["Al", "4j", 0.5, 0, 0.1964]], "relaxed_in": "r²SCAN", "starting_structure": "a calculated one from the Materials Project"}, "values": {"sites": {"Y": {"Vzz_1e21_V_per_m2": -3.28, "asymmetry": 0.12}, "Fe1": {"Vzz_1e21_V_per_m2": -6.36, "asymmetry": 0.73}, "Fe2": {"Vzz_1e21_V_per_m2": -5.65, "asymmetry": 0.58}, "Al1": {"Vzz_1e21_V_per_m2": 1.75, "asymmetry": 0.46, "Vzz_axis": "along b (along its bonds to Al and Y)", "isotope": "27Al", "quadrupole_coupling_size_MHz": 6.22, "highest_NQR_line_MHz": 1.8}, "Al2": {"Vzz_1e21_V_per_m2": -3.15, "asymmetry": 0.79, "Vzz_axis": "along b", "isotope": "27Al", "quadrupole_coupling_size_MHz": 11.2, "highest_NQR_line_MHz": 3.06}, "Al3": {"Vzz_1e21_V_per_m2": -3.53, "asymmetry": 0.65, "Vzz_axis": "along b", "isotope": "27Al", "quadrupole_coupling_size_MHz": 12.5, "highest_NQR_line_MHz": 3.5}}}, "ground_state": {"method": "r²SCAN", "program": "dft", "energy_above_hull_meV_per_atom": 0, "magnetic_order": "ferromagnetic", "kind_of_order_is_decided_in_this_method": false}, "notes_on_the_results": {"notes": ["By Löwdin's projections, Al1's p orbital along the axis of Vzz holds 0.75 electrons, and the two across it 0.84 each on average; Al2's p orbital along the axis of Vzz holds 0.98 electrons, and the two across it 0.72 each on average; Al3's p orbital along the axis of Vzz holds 0.98 electrons, and the two across it 0.76 each on average. These counts move charge from anions to cations, so they compare only between sites with like neighbours, and to about 0.03 electron. In our tests such counts followed large changes of a gradient, but not always those of about 10%.", "At Y, Fe1 and Fe2, a coarser mesh of k-points may change the gradient by up to a quarter, or by 0.04 × 10²¹ V/m² where it is small.", "The remaining notes are on the crystal's structure and ground state.", "The magnetic order is undecided, since the lowest states are too close to rank with confidence."]}, "run_times": {"this_property": ["r²SCAN single point with electric field gradients, 2 runs (13 atoms, spin-polarised): 30 s (500 k-points) and 65 s (1,215 k-points) on 16 vCPUs (AMD EPYC).", "r²SCAN single point (13 atoms, 576 k-points, spin-polarised): 44 s on 16 vCPUs (AMD EPYC).", "Together these used 37 vCPU-minutes."]}}